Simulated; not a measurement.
{"formula": "Ni3Zn2Ga", "space_group": "P4/mmm", "property": "plasma frequency and Fermi velocity", "method": {"name": "r²SCAN", "program": "The DFT code and BoltzTraP2 26.3.1", "known_error": "In our tests on 28 metals, its plasma frequencies missed the measured ones by 13% in the median and were mostly too high, most of all in the magnets Fe and FeSn, at 1.7 and 2.6 times the measured."}, "notes": ["BoltzTraP2 interpolated the bands from 4550 irreducible k-points. The sums over the Fermi surface are at 300 K, without spin–orbit coupling. The plasma frequency is Drude's, unscreened. All electrons are taken to have one mean free path λ, which isn't calculated. Correlations that make electrons heavier are left out."], "caution": "The crystal's structure or ground state is in some doubt; see the notes after the results.", "structure": {"cell": {"a": 2.707, "c": 9.578}, "sites": [["Ni", "1a", 0, 0, 0], ["Ni", "2g", 0, 0, 0.3365], ["Zn", "2h", 0.5, 0.5, 0.1654], ["Ga", "1d", 0.5, 0.5, 0.5]], "relaxed_in": "r²SCAN", "starting_structure": "a calculated one from the Alexandria database"}, "values": {"plasma_frequency_eV": 6.0, "rms_fermi_velocity_1e5_m_per_s": 5.92, "resistivity_times_mean_free_path_1e-16_ohm_m2": 9.55, "lowest_plasma_frequency_eV": 5.2, "highest_plasma_frequency_eV": 7.34, "resistivity_times_mean_free_path_along_best_axis_1e-16_ohm_m2": 7.84, "resistivity_times_mean_free_path_along_worst_axis_1e-16_ohm_m2": 10.7}, "ground_state": {"method": "r²SCAN", "program": "dft", "energy_above_hull_meV_per_atom": 14, "magnetic_order": "none"}, "notes_on_the_results": {"notes": ["The plasma frequency is 5.20 eV in the ab plane and 7.34 along c, with a root mean square of 6.00. On their own k-mesh, these sums have 0.46 states per eV and atom at the Fermi level.", "The resistivity times λ is 10.7 × 10⁻¹⁶ Ω m² in the ab plane and 7.84 along c, with a harmonic mean of 9.55.", "The remaining notes are on the crystal's structure and ground state.", "Another structure of this formula, one from Alexandria in space group P-3m1, lies 9 meV per atom below the crystal."]}, "run_times": {"this_property": ["r²SCAN single point with band energies, 6 runs (6 atoms, 600 k-points): from 11 s (bands at 112 k-points) to 18 s (bands at 320 k-points) on 4 vCPUs (AMD EPYC), summing to 89 s.", "r²SCAN single point with band energies, 5 runs (6 atoms, 600 k-points): from 5 s (bands at 676 k-points) to 18 s (bands at 1,516 k-points) on 16 vCPUs, summing to 58 s.", "BoltzTraP2, band interpolation and Boltzmann transport, 4 runs (6 atoms, 7 bands): from 13 s (270 irreducible k-points) to 31 s (1,710 irreducible k-points) on 4 vCPUs (AMD EPYC), summing to 74 s.", "BoltzTraP2, band interpolation and Boltzmann transport (6 atoms, 7 bands, 4,550 irreducible k-points): 96 s on 32 vCPUs (Intel Xeon).", "Together these used 78 vCPU-minutes."]}}